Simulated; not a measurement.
{"formula": "Sb3AsS6", "space_group": "P2_1/m", "property": "phonon spectrum", "method": {"name": "harmonic phonons by finite displacements in r²SCAN+rVV10", "program": "The DFT code for the forces and phonopy 4.13 for the interpolation, with our own scripts for the force constants and sums", "known_error": "In our tests of r²SCAN on insulators without moments, the highest optical frequency at Γ, without any longitudinal shift, was typically 1.3% from the measured one (91 crystals) and the entropy at 298 K 1.2% (62), with nine in ten within about 6 and 4%, but one soft polar mode was 30% too low."}, "notes": ["The force constants are from frozen waves at 10 distinct wavevectors, on a superlattice that is at least 15 Å across.", "The LO–TO splitting is from Born charges and ε∞ found by perturbation theory with r²SCAN.", "The sums over the modes are given whether or not the crystal survives to each temperature, and leave out anharmonicity and thermal expansion.", "An instability between the calculated wavevectors could be missed, as could a weak one to a uniform strain.", "The Debye temperature is that of a Debye spectrum with the same mean frequency, and can lie far from the usual one, which rests on the sound waves.", "Wavevectors q are in the reciprocal axes of the conventional cell.", "The values leave out spin–orbit coupling."], "caution": "Some of these results are doubtful; see the notes after them.", "structure": {"cell": {"a": 11.355, "b": 3.761, "c": 11.848, "beta": 102.1}, "sites": [["Sb", "2e", 0.0616, 0.25, 0.1459], ["Sb", "2e", 0.4484, 0.25, 0.6696], ["Sb", "2e", 0.8478, 0.25, 0.4209], ["As", "2e", 0.6818, 0.25, 0.9557], ["S", "2e", 0.1076, 0.25, 0.4256], ["S", "2e", 0.114, 0.25, 0.9549], ["S", "2e", 0.2736, 0.25, 0.7514], ["S", "2e", 0.4476, 0.25, 0.111], ["S", "2e", 0.6315, 0.25, 0.4755], ["S", "2e", 0.7678, 0.25, 0.7962]], "relaxed_in": "r²SCAN+rVV10", "starting_structure": "a calculated one from the Alexandria database"}, "values": {"has_imaginary_modes": null, "highest_frequency_cm-1": 364, "optical_frequencies_at_gamma_cm-1": [24, 32, 39, 39, 40, 51, 54, 54, 58, 59, 61, 62, 65, 72, 75, 87, 90, 106, 112, 119, 121, 122, 125, 134, 143, 144, 157, 164, 176, 181, 183, 185, 199, 200, 202, 207, 207, 211, 212, 214, 216, 217, 254, 254, 265, 273, 276, 291, 292, 299, 301, 316, 322, 340, 349, 357, 359], "frequencies_at_zone_boundary_cm-1": {"q = (0, 0, 1/2)": [10, 16, 22, 24, 34, 34, 36, 36, 45, 52, 53, 58, 61, 63, 64, 65, 71, 81, 82, 87, 106, 119, 119, 122, 123, 126, 130, 144, 156, 162, 164, 176, 182, 185, 186, 198, 199, 205, 208, 211, 211, 213, 214, 216, 217, 255, 258, 266, 272, 275, 289, 296, 299, 308, 317, 323, 340, 352, 354, 362], "q = (1/2, 0, 1/2)": [10, 21, 21, 22, 32, 33, 34, 42, 49, 51, 58, 58, 62, 63, 64, 67, 72, 82, 83, 99, 103, 116, 120, 122, 123, 126, 131, 145, 160, 161, 162, 165, 183, 185, 189, 198, 199, 206, 207, 212, 212, 215, 216, 216, 232, 245, 259, 265, 272, 284, 290, 291, 298, 305, 317, 321, 342, 348, 358, 364], "q = (1/2, 0, 0)": [15, 16, 18, 28, 29, 31, 39, 48, 52, 53, 54, 58, 60, 60, 61, 66, 72, 82, 82, 97, 103, 109, 115, 124, 127, 130, 135, 146, 158, 161, 162, 164, 183, 186, 189, 198, 198, 206, 207, 210, 213, 215, 216, 217, 239, 249, 262, 272, 273, 286, 288, 291, 301, 301, 317, 321, 342, 350, 358, 361], "q = (1/2, 1/2, 0)": [16, 16, 45, 45, 59, 59, 67, 67, 73, 73, 85, 85, 92, 92, 97, 97, 103, 103, 108, 108, 130, 130, 131, 131, 142, 142, 145, 145, 154, 154, 156, 156, 172, 172, 204, 204, 208, 208, 214, 214, 226, 226, 229, 229, 240, 240, 246, 246, 252, 252, 255, 255, 269, 269, 317, 317, 334, 334, 349, 349], "q = (1/2, 1/2, 1/2)": [16, 16, 44, 44, 60, 60, 66, 66, 74, 74, 85, 85, 93, 93, 98, 98, 105, 105, 107, 107, 130, 130, 131, 131, 138, 138, 146, 146, 153, 153, 157, 157, 172, 172, 201, 201, 210, 210, 216, 216, 228, 228, 229, 229, 239, 239, 244, 244, 253, 253, 255, 255, 268, 268, 317, 317, 334, 334, 349, 349], "q = (0, 1/2, 0)": [16, 16, 49, 49, 57, 57, 68, 68, 73, 73, 85, 85, 91, 91, 99, 99, 106, 106, 110, 110, 129, 129, 132, 132, 139, 139, 148, 148, 154, 154, 158, 158, 169, 169, 198, 198, 208, 208, 216, 216, 227, 227, 230, 230, 240, 240, 244, 244, 250, 250, 259, 259, 267, 267, 316, 316, 334, 334, 349, 349], "q = (0, 1/2, 1/2)": [18, 18, 48, 48, 59, 59, 69, 69, 73, 73, 85, 85, 88, 88, 99, 99, 107, 107, 109, 109, 128, 128, 130, 130, 141, 141, 148, 148, 156, 156, 160, 160, 170, 170, 196, 196, 209, 209, 218, 218, 222, 222, 233, 233, 241, 241, 245, 245, 253, 253, 255, 255, 267, 267, 316, 316, 334, 334, 349, 349]}, "dispersion_cm-1": {"(ζ, 0, 0)": {"ζ = 0": [0, 0, 0, 24, 32, 39, 40, 41, 51, 54, 55, 58, 59, 61, 62, 65, 71, 78, 87, 90, 106, 112, 120, 121, 122, 125, 134, 144, 157, 164, 176, 179, 181, 184, 185, 199, 200, 207, 207, 211, 212, 214, 216, 217, 234, 254, 265, 270, 273, 278, 291, 296, 299, 301, 316, 322, 340, 354, 358, 359], "ζ = 1/4*": [8, 17, 19, 19, 28, 33, 37, 50, 52, 52, 53, 58, 60, 62, 63, 65, 72, 80, 86, 90, 104, 117, 118, 123, 123, 125, 134, 144, 158, 163, 168, 172, 183, 186, 186, 198, 199, 205, 208, 211, 213, 214, 216, 216, 236, 252, 263, 271, 273, 281, 291, 295, 299, 302, 317, 321, 340, 352, 358, 360], "ζ = 1/2": [15, 16, 18, 28, 29, 31, 39, 48, 52, 53, 54, 58, 60, 60, 61, 66, 72, 82, 82, 97, 103, 109, 115, 124, 127, 130, 135, 146, 158, 161, 162, 164, 183, 186, 189, 198, 198, 206, 207, 210, 213, 215, 216, 217, 239, 249, 262, 272, 273, 286, 288, 291, 301, 301, 317, 321, 342, 350, 358, 361]}, "(0, ζ, 0)": {"ζ = 0": [0, 0, 0, 24, 32, 39, 39, 40, 51, 54, 54, 58, 59, 61, 63, 66, 71, 75, 90, 106, 112, 119, 121, 122, 122, 134, 143, 144, 157, 164, 176, 177, 183, 185, 196, 199, 200, 202, 207, 210, 212, 212, 216, 217, 254, 254, 265, 266, 273, 276, 291, 292, 299, 301, 316, 322, 340, 349, 357, 359], "ζ = 1/4*": [22, 38, 42, 48, 50, 55, 56, 57, 60, 63, 72, 73, 74, 78, 85, 90, 96, 107, 110, 112, 116, 117, 122, 126, 128, 130, 131, 137, 137, 147, 158, 160, 169, 176, 198, 201, 203, 212, 215, 216, 222, 231, 233, 235, 240, 248, 252, 258, 260, 265, 266, 271, 277, 278, 316, 323, 335, 336, 352, 352], "ζ = 1/2": [16, 16, 49, 49, 57, 57, 68, 68, 73, 73, 85, 85, 91, 91, 99, 99, 106, 106, 110, 110, 129, 129, 132, 132, 139, 139, 148, 148, 154, 154, 158, 158, 169, 169, 198, 198, 208, 208, 216, 216, 227, 227, 230, 230, 240, 240, 244, 244, 250, 250, 259, 259, 267, 267, 316, 316, 334, 334, 349, 349]}, "(0, 0, ζ)": {"ζ = 0": [0, 0, 0, 24, 32, 39, 40, 42, 51, 54, 55, 58, 59, 61, 62, 65, 71, 79, 87, 90, 106, 112, 119, 121, 122, 125, 134, 144, 157, 162, 164, 176, 181, 185, 185, 199, 200, 207, 207, 211, 211, 212, 214, 216, 218, 254, 258, 265, 273, 276, 291, 292, 301, 308, 316, 323, 340, 351, 358, 359], "ζ = 1/4*": [5, 11, 18, 21, 33, 35, 37, 44, 48, 51, 53, 58, 60, 63, 63, 65, 71, 80, 84, 89, 106, 116, 119, 122, 124, 125, 132, 144, 157, 162, 164, 176, 181, 185, 186, 199, 200, 206, 207, 211, 211, 213, 214, 216, 218, 254, 258, 266, 273, 276, 289, 294, 300, 308, 317, 323, 340, 352, 356, 361], "ζ = 1/2": [10, 16, 22, 24, 34, 34, 36, 36, 45, 52, 53, 58, 61, 63, 64, 65, 71, 81, 82, 87, 106, 119, 119, 122, 123, 126, 130, 144, 156, 162, 164, 176, 182, 185, 186, 198, 199, 205, 208, 211, 211, 213, 214, 216, 217, 255, 258, 266, 272, 275, 289, 296, 299, 308, 317, 323, 340, 352, 354, 362]}}, "density_of_states": {"bin_width_cm-1": 20, "percent_of_modes": [1, 4, 9, 9, 7, 6, 8, 8, 4, 3, 9, 7, 6, 6, 2, 2, 4, 4, 0]}, "mean_frequency_cm-1": 169, "mean_frequency_by_element_cm-1": {"Sb": 104, "As": 132, "S": 207}, "debye_temperature_of_the_mean_frequency_K": 323, "widest_gap_cm-1": 9, "branch_groups": [{"branches": 54, "range_cm-1": [0, 308], "kinetic_energy_percent": {"S": 58, "Sb": 32, "As": 10}}, {"branches": 2, "range_cm-1": [315, 323], "kinetic_energy_percent": {"S": 85, "Sb": 13}}, {"branches": 4, "range_cm-1": [332, 364], "kinetic_energy_percent": {"S": 80, "As": 10}}], "zero_point_energy_meV_per_atom": 31.4, "vibrational_free_energy_meV_per_atom": {"50 K": 30, "100 K": 25, "200 K": 4, "298 K": -28, "600 K": -170, "1000 K": -417}, "vibrational_entropy_J_per_K_mol_atoms": {"50 K": 5.6, "100 K": 13.8, "200 K": 26.9, "298 K": 35.9, "600 K": 52.7, "1000 K": 65.3}, "isochoric_heat_capacity_J_per_K_mol_atoms": {"50 K": 8.3, "100 K": 15.7, "200 K": 21.6, "298 K": 23.3, "600 K": 24.5, "1000 K": 24.8}, "isochoric_specific_heat_at_298_K_J_per_g_K": 0.368, "mean_on_site_force_constant_N_per_m": {"Sb": 117, "As": 110, "S": 93}, "rms_displacement_along_one_axis_at_298_K_Å": null, "rms_displacement_along_one_axis_at_0_K_Å": null, "rms_displacement_by_axis_at_298_K_Å": null}, "ground_state": {"method": "r²SCAN+rVV10", "program": "dft", "energy_above_hull_meV_per_atom": 73, "magnetic_order": "none"}, "notes_on_the_results": {"notes": ["No mode is imaginary at the wavevectors that were calculated. Between them the interpolation dips to 4i cm⁻¹ in a few modes, which is probably its own error. Calculated directly at q = (1/3, 0, 1/6), where it gave 4i, the lowest mode is 6 cm⁻¹.", "The optical frequencies at Γ are without the shift of the longitudinal modes, which takes none above the highest.", "The zone's boundary is listed only where a wave doubles the cell. The softest mode there has 47% of its kinetic energy on Sb, 36% on S and 17% on As, and moves the atoms mostly along b.", "The displacements are unsettled and may be far off, and the sums at 50 to 200 K are less sure than the rest, since they rest on the longest waves, which the interpolation makes too soft.", "A mode at Γ or on the zone's boundary is too soft, beside the calculation's noise, to be sure of its frequency or that it's real.", "The dispersion's lines are in the reciprocal axes of the conventional cell, and run from Γ up to the wave that doubles the primitive cell. A point with * is interpolated, which is least sure for the lowest branches, and can make a real mode imaginary. At ζ = 0 the longitudinal modes have their shift for that direction. Here the interpolation may well make the lowest modes too soft.", "The remaining notes are on the crystal's structure and ground state.", "The crystal's relaxation moved far from the starting structure.", "Started from a learned potential's guess instead, DFT relaxes the crystal into another form, with space group P2_1/m and 25.17 Å³ per atom, which is 9 meV per atom lower.", "Another structure of this formula, one from the Materials Project in space group Pmc2_1, lies 52 meV per atom below the crystal.", "In r²SCAN+rVV10, a gap as narrow as this crystal's is often half the real one, or less."]}, "run_times": {"this_property": ["r²SCAN+rVV10 single point, 243 runs: from 16 s (20 atoms, 128 k-points) to 11 min (80 atoms, 32 k-points) on 16 vCPUs, summing to 8.1 h.", "r²SCAN DFPT permittivity and Born charges with their ground state (20 atoms, 90 k-points, further k-points of its own for the field's response): 4.0 min on 16 vCPUs (AMD EPYC).", "phonopy, phonon spectrum and thermal properties from given force constants (20 atoms): 10 s on 4 vCPUs (Intel Xeon).", "phonopy, phonon density of states from given force constants (20 atoms): 2 s on 4 vCPUs (Intel Xeon).", "phonopy, phonon dispersion from given force constants (20 atoms): 2 s on 4 vCPUs (Intel Xeon).", "Together these used 131 vCPU-hours."]}}